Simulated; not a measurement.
{"formula": "C22H30O6S2", "space_group": "P-1", "property": "spin–orbit splittings at the band edges", "method": {"name": "r²SCAN with spin–orbit coupling", "program": "dft", "known_error": "In our tests on 11 semiconductors with no atom heavier than tellurium, r²SCAN's split-off energies were typically 5% under the measured ones (in Carrier and Wei, arXiv:cond-mat/0403409), while its gaps are usually too narrow, and its spin splittings have had only one test against measurement (Sakano et al., arXiv:1205.3005)."}, "notes": ["The bands, and so the gap, were made self-consistent with spin–orbit coupling, with no atom moved.", "The crystal has an inversion, which with time reversal keeps every level twofold, so no band's spins are split.", "Coordinates of k are in the reciprocal axes of the conventional cell."], "caution": "The crystal's structure or ground state is in some doubt; see the notes after the results.", "structure": {"cell": {"a": 5.565, "b": 10.116, "c": 10.813, "alpha": 62.08, "beta": 85.21, "gamma": 77.13}, "sites": [["C", "2i", 0.0014, 0.188, 0.4754], ["C", "2i", 0.0676, 0.3624, 0.9942], ["C", "2i", 0.0619, 0.6945, 0.4702], ["C", "2i", 0.1386, 0.6093, 0.9315], ["C", "2i", 0.1546, 0.8629, 0.8707], ["C", "2i", 0.2129, 0.4712, 0.9235], ["C", "2i", 0.226, 0.2053, 0.383], ["C", "2i", 0.2627, 0.7372, 0.8598], ["C", "2i", 0.2731, 0.7227, 0.3684], ["C", "2i", 0.3455, 0.6042, 0.3153], ["C", "2i", 0.4683, 0.3494, 0.7985], ["H", "2i", 0.0325, 0.073, 0.5646], ["H", "2i", 0.101, 0.3023, 0.5827], ["H", "2i", 0.1072, 0.579, 0.5587], ["H", "2i", 0.1588, 0.8031, 0.5828], ["H", "2i", 0.2013, 0.3206, 0.2947], ["H", "2i", 0.1823, 0.5941, 0.2733], ["H", "2i", 0.2123, 0.9699, 0.8343], ["H", "2i", 0.2211, 0.8361, 0.2791], ["H", "2i", 0.2609, 0.1236, 0.3408], ["H", "2i", 0.2974, 0.3447, 0.759], ["H", "2i", 0.3912, 0.1867, 0.4421], ["H", "2i", 0.4306, 0.7277, 0.8039], ["H", "2i", 0.4221, 0.4913, 0.4006], ["H", "2i", 0.4341, 0.7261, 0.4182], ["H", "2i", 0.4582, 0.7625, 0.1142], ["O", "2i", 0.0664, 0.1582, 0.8996], ["O", "2i", 0.3321, 0.0774, 0.1053], ["O", "2i", 0.4135, 0.4631, 0.8476], ["S", "2i", 0.1068, 0.1675, 0.0253]], "relaxed_in": "r²SCAN+rVV10", "starting_structure": "a measured one from the Crystallography Open Database"}, "values": {"r²SCAN_gap_without_the_coupling_eV": 2.01, "r²SCAN_gap_with_the_coupling_eV": 2.01, "valence_top_at": "zone-boundary point k = (0, 0.5, 0)", "conduction_bottom_at": "zone-boundary point k = (0.5, 0.5, 0.5)", "valence_spin_splitting_meV": 0, "valence_spin_splitting_coefficient_α_eV_Å": 0, "conduction_spin_splitting_meV": 0, "conduction_spin_splitting_coefficient_α_eV_Å": 0}, "ground_state": {"method": "r²SCAN+rVV10", "program": "dft", "energy_above_hull_meV_per_atom": 197, "magnetic_order": "none"}, "notes_on_the_results": {"notes": ["Without the coupling, neither edge is a threefold level that lies clear of the other bands, so no split-off energy is given.", "The remaining notes are on the crystal's structure and ground state.", "Its volume ends 7% smaller than in the measured structure from which it began. The calculation leaves out thermal and zero-point expansion.", "In our tests on crystals of molecules, so narrow a gap in r²SCAN+rVV10 was typically 25 to 40% narrower than HSE06's, which may itself be too narrow."]}, "run_times": {"this_property": ["r²SCAN single point, 2 runs (60 atoms): 8 s (24 k-points) and 19 s (96 k-points) on 16 vCPUs (AMD EPYC).", "r²SCAN single point with band energies, 2 runs (60 atoms, 24 k-points): 10 s (bands at 39 k-points) and 21 s (bands at 81 k-points) on 16 vCPUs (AMD EPYC).", "r²SCAN+SOC single point with band energies (60 atoms, 24 k-points, with a search for the band edges over many further k-points): 18 s on 16 vCPUs (AMD EPYC).", "Together these used 20 vCPU-minutes."]}}